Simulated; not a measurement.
{"formula": "MnZr6Cl15", "space_group": "Im-3m", "property": "relaxed structure and formation energy", "method": {"name": "r²SCAN+rVV10", "program": "dft", "known_error": "On compounds with a large volume per atom in our tests, it missed measured formation enthalpies by 0.06 eV per atom and volumes by 1.7% on average. Its competing phases and elements may have used any of our builds. Put on one zero, their energies agreed within 0.13 meV per atom in nine of ten, but about one magnetic run in fifty ended in another state."}, "notes": ["A learned potential took the relaxation's first steps, and DFT finished it. No distortion of lower symmetry was looked for, except any that an order of spins or orbitals brings, so the crystal may be unstable against one.", "The hull is built from a list of measured and predicted phases of these elements, in the same method. Most of those were relaxed by a learned potential and then loosely by DFT, which in a few left the potential's cell as it was.", "In our tests the cohesive energies of 22 transition metals missed by 0.4 eV per atom on average, and a compound carries its elements' errors in proportion.", "A label such as Cl1 counts that element's sites, in the structure's order.", "Our list of phases has no other structure of this formula, so none was compared.", "Without a U, r²SCAN+rVV10 can turn an insulating oxide or halide with moments into a metal.", "r²SCAN+rVV10 can give a metal moments that are too large, or that the real one lacks, and can choose the wrong order."], "caution": "Some of these results are doubtful; see the notes after them.", "structure": {"cell": {"a": 10.191}, "sites": [["Mn", "2a", 0, 0, 0], ["Zr", "12e", 0.2403, 0, 0], ["Cl", "6b", 0, 0.5, 0.5], ["Cl", "24h", 0, 0.2498, 0.2498]], "relaxed_in": "r²SCAN+rVV10", "before_relaxation": {"source": "a guess, made by putting other elements into another crystal's structure, and relaxing or resizing it with learned potentials", "space_group": "Im-3m", "cell": {"a": 10.367}, "sites": [["Mn", "2a", 0, 0, 0], ["Zr", "12e", 0.2381, 0, 0], ["Cl", "6b", 0, 0.5, 0.5], ["Cl", "24h", 0, 0.2458, 0.2458]]}}, "values": {"formation_energy_eV_per_atom": -1.964, "energy_above_hull_meV_per_atom": 41, "cohesive_energy_eV_per_atom": 4.65, "band_gap_eV": 0.0, "states_at_fermi_level_per_eV_per_atom": 0.05, "unenhanced_sommerfeld_coefficient_mJ_per_K2_per_mol_of_atoms": 0.11, "density_g_per_cm3": 3.56, "volume_Å3_per_atom": 24.05, "magnetic_order": "ferrimagnetic", "kind_of_order_is_decided_in_this_method": false, "net_moment_μB_per_formula_unit": 2.0, "dimensions_of_bonding": 3, "is_polar": false, "nearest_neighbours_Å": {"Mn–Zr": 2.45, "Zr–Cl": 2.55}, "neighbours": {"Mn": "6 Zr at 2.45 Å [octahedron]", "Zr": "1 Mn at 2.45 Å and 5 Cl (4 at 2.55 and 1 at 2.65 Å)", "Cl1": "2 Zr at 2.65 Å (180° apart)", "Cl2": "2 Zr at 2.55 Å (86° apart)"}, "shortest_distances_of_other_pairs_Å": {"Zr–Zr": 3.46}, "lowest_mixture_of_other_formulas": [{"formula": "ZrCl2", "space_group": "R3m", "share_of_atoms": 0.75, "formation_energy_eV_per_atom": -2.04, "structure_is_from": "the Materials Project"}, {"formula": "MnZrCl6", "space_group": "P-31c", "share_of_atoms": 0.182, "formation_energy_eV_per_atom": -1.987, "structure_is_by_analogy": true}, {"formula": "MnCl2", "space_group": "R-3m", "share_of_atoms": 0.068, "formation_energy_eV_per_atom": -1.669, "structure_is_from": "the Materials Project"}], "energy_above_that_mixture_meV_per_atom": 41}, "notes_on_the_results": {"notes": ["The states at the Fermi level are averaged over about 0.1 eV. Its bands overlap so little that this average may be what gives it most of them, so they and the Sommerfeld coefficient are only rough.", "Through its 5 Cl, Zr shares corners with 5 Zr (Zr–Cl–Zr 86 to 180°). That count leaves out Mn.", "The formation energy is relative to antiferromagnetic δ-Mn (lower in r²SCAN+rVV10 than its usual form), ω-Zr (lower in r²SCAN+rVV10 than its usual form) and Cl₂ molecules.", "The relaxed crystal is itself among the listed phases, one built by analogy with a form of CoZr₆Cl₁₅.", "The magnetic order is undecided, since the lowest states are too close to rank with confidence.", "A distortion to a lower symmetry strains the crystal by up to 1.4% and shifts atoms by up to 0.04 Å, which is averaged out in the structure that is given.", "Any gap is under 0.05 eV, as the valence and conduction bands touch or nearly do. They are at most 0.04 eV apart."]}, "run_times": {"relaxation_and_ground_state": ["The learned potential PET-OMat, first guess at the structure, which DFT may not use (22 atoms): 11 s on 4 vCPUs (AMD EPYC).", "r²SCAN+rVV10 single point, 5 runs (22 atoms): from 17 s (4×4×4 k-mesh, light settings) to 39 s (32 k-points, spin-polarised, light settings) on 4 vCPUs (Intel Xeon), summing to 2.4 min.", "r²SCAN+rVV10 single point, 32 runs (spin-polarised): from 9 s (22 atoms, 4×4×4 k-mesh, light settings) to 99 s (44 atoms, 108 k-points) on 16 vCPUs (Intel Xeon), summing to 13 min.", "r²SCAN+rVV10 relaxation, 6 runs (spin-polarised): from 12 s (22 atoms, 5×5×5 k-mesh, 2 steps) to 2.4 min (44 atoms, 48 k-points, 8 steps) on 16 vCPUs (Intel Xeon), summing to 4.7 min.", "r²SCAN+rVV10 single point with band energies, 3 runs (22 atoms, 192 k-points, spin-polarised): from 27 s (bands at 3 k-points) to 44 s (bands at 60 k-points) on 16 vCPUs (Intel Xeon), summing to 1.8 min.", "Together these used 5.4 vCPU-hours."]}}